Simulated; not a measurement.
{"material": "amorphous Al₃₁Bi₁₇Ge₁₁Te₄₁ oxide", "family": "optical oxide films and glasses", "design": {"base": "Te", "second": "Al", "second_percent": 31, "third": "Bi", "third_percent": 17, "fourth": "Ge", "fourth_percent": 11}, "nominal_atomic_percent": {"Al": 11.23, "Bi": 6.16, "Ge": 3.99, "O": 63.77, "Te": 14.86}, "method": "One cell of this glass, which learned potentials quenched from the melt and DFT then relaxed. One cell's values scatter about the glass's. Springs kept the hot anions from pairing. So fast a quench leaves more disorder than a real glass has, and the composition may really crystallise or unmix. VASP then calculated the cells in r²SCAN+rVV10 at one k-point, without spin. A cell counts as relaxed if no force is over 0.15 eV/Å. A learned potential proposes how the ions follow a strain or a field, and directions in which it slides are pinned. That can leave one cell's modulus a fifth too high. The moduli are Voigt's averages, an upper bound. Neighbours are counted within 1.32 times the cation's usual distance to its three nearest anions, and their means are over the cations. The mean bond length averages each kind of bond's median. The formation energy is from the elements' crystals and molecules, whose runs had their own cutoff and k-meshes, with no correction. The electrons' responses are plain r²SCAN's. ε∞ and the Born charges are from our DFT code, by perturbation theory on a 3×3×3 mesh, and the ions' part of κ from its r²SCAN+rVV10 forces at one k-point. For the charges and the ions' part, our DFT code first relaxed each cell's atoms and volume again, in r²SCAN+rVV10. ε∞, the other values and any relaxed structure shown are of the cells as VASP had relaxed them. The spectrum is VASP's, of independent electrons on a 2×2×2 mesh, with the empty bands raised by HSE06's shift. Tauc's line is fitted where α is 30,000 to 200,000 per cm, and no gap is given where it ends well below the cells' lowest transitions. The index is at 633 nm, from our DFT code's ε∞, with that spectrum's dispersion.", "check_against_measurements": {"summary": "Against measurements on dense films and bulk glasses of oxides and oxynitrides, this method's mean error, and its root-mean-square error in a change, were: density 1% low and 5% (45 cases); Young's modulus 18% low and 21% (29 cases); index 1% high and 3% (34 cases); dielectric constant κ 3% low and 37% (76 cases); Tauc gap 13% low and 23% (31 cases, and 1 with no value). Over amorphous materials of all sorts, they were 1% high and 2% for 50 bond lengths, and 1% high and 13% for 53 coordination numbers. No formation energy or thermal conductivity was compared. Those cases had ε∞, the Born charges and the forces from VASP, so the index and κ with our DFT code's haven't been compared with measurements.", "properties": {"density": {"bar": "met", "least_change_taken_as_resolved": "12%"}, "Young's modulus": {"bar": "missed, with an error in a change of 21% (23% among films), against a bar of 11% and 64% for predicting no change", "least_change_taken_as_resolved": "26%"}, "refractive index": {"bar": "missed, with an error in a change of 4.1% among films, against a bar of 3.5% and 19% for predicting no change", "least_change_taken_as_resolved": "7%"}, "dielectric constant κ": {"bar": "missed, with an error in a change of 37% (45% among films), against a bar of 15% and 90% for predicting no change", "least_change_taken_as_resolved": "57%"}, "Tauc gap": {"bar": "missed, with an error in a change of 23%, against a bar of 9% and 39% for predicting no change", "least_change_taken_as_resolved": "26%"}, "mean bond length": {"bar": "missed, with an error in a change of 2.7% among films, against a bar of 2% and 22% for predicting no change", "least_change_taken_as_resolved": "4%"}, "mean coordination number": {"bar": "missed, with an error in a change of 13% (15% among films), against a bar of 10% and 69% for predicting no change", "least_change_taken_as_resolved": "17%"}}}, "atoms_in_the_cell": {"Al": 10, "Bi": 6, "Ge": 4, "O": 62, "Te": 15}, "density_g_per_cm3": 5.262, "youngs_modulus_gpa": null, "mean_coordination": 4.286, "mean_bond_length_angstrom": 1.953, "formation_energy_ev_per_atom": -1.761, "static_dielectric_constant": 14.041, "refractive_index": 1.997, "tauc_gap_ev": 3.785, "bulk_modulus_gpa": null, "shear_modulus_gpa": null, "electronic_dielectric_constant": 3.808, "hse06_gap_between_levels_at_gamma_ev": 3.76, "failures": [], "structure_from_the_learned_potential": {"cubic_cell_side_angstrom": 11.423, "positions_angstrom": {"Al": [[11.126, 9.638, 0.23], [4.899, 5.658, 2.187], [0.49, 7.061, 0.613], [8.206, 1.458, 2.259], [5.049, 2.768, 6.562], [0.046, 2.828, 3.968], [4.878, 6.702, 9.678], [3.048, 5.251, 11.2], [10.244, 2.136, 6.964], [1.901, 7.777, 9.612]], "Bi": [[0.718, 8.265, 6.145], [3.742, 2.381, 3.351], [5.834, 8.988, 0.978], [8.603, 7.174, 10.183], [8.246, 6.988, 5.411], [1.967, 5.532, 3.451]], "Ge": [[0.277, 0.93, 9.225], [5.944, 1.301, 0.014], [9.853, 10.035, 8.571], [6.424, 4.468, 11.337]], "O": [[1.54, 5.119, 5.785], [9.319, 0.945, 6.115], [10.086, 9.231, 10.1], [2.231, 7.456, 4.529], [8.834, 5.034, 6.215], [2.177, 1.312, 9.454], [9.57, 10.315, 1.309], [10.827, 3.277, 5.599], [5.047, 7.304, 1.744], [8.176, 9.951, 5.41], [6.752, 0.926, 1.481], [0.843, 6.574, 8.792], [10.624, 8.097, 1.29], [10.43, 6.231, 11.179], [10.827, 4.101, 2.882], [10.749, 1.275, 3.677], [3.385, 10.296, 10.323], [10.36, 9.31, 7.084], [0.354, 1.978, 7.763], [6.073, 7.944, 9.995], [10.746, 6.633, 5.593], [0.006, 11.372, 11.051], [1.275, 5.581, 11.391], [6.255, 0.137, 10.126], [4.408, 1.873, 5.237], [6.479, 2.814, 10.74], [0.251, 9.162, 4.209], [3.417, 5.032, 1.481], [6.244, 4.641, 1.642], [5.894, 8.645, 5.768], [7.829, 5.197, 10.689], [3.244, 6.83, 10.245], [5.073, 6.891, 7.908], [2.578, 8.732, 8.278], [8.68, 5.953, 3.44], [11.299, 2.336, 10.449], [4.246, 5.372, 3.877], [8.004, 10.162, 8.511], [6.743, 9.252, 3.113], [10.025, 0.374, 8.767], [0.948, 10.726, 8.669], [9.696, 5.796, 8.755], [4.338, 4.42, 6.579], [1.768, 3.037, 3.804], [7.713, 7.536, 7.678], [8.215, 3.04, 3.072], [7.961, 7.936, 1.011], [5.959, 0.015, 7.254], [2.886, 0.554, 2.759], [0.975, 8.403, 10.95], [3.863, 9.907, 1.466], [6.792, 2.967, 6.803], [5.015, 5.219, 10.593], [6.426, 5.793, 5.521], [4.354, 2.284, 8.156], [8.237, 0.311, 3.587], [0.961, 10.057, 1.645], [9.375, 1.721, 0.928], [2.868, 3.78, 10.226], [9.212, 3.084, 8.019], [4.265, 1.309, 0.452], [1.531, 7.348, 2.065]], "Te": [[7.839, 4.313, 7.679], [4.593, 6.083, 5.76], [9.029, 4.542, 2.285], [2.874, 10.634, 8.579], [9.113, 8.757, 2.255], [2.649, 2.967, 8.576], [6.447, 10.219, 4.728], [11.281, 5.225, 9.773], [6.17, 8.571, 7.919], [7.225, 0.536, 8.464], [1.837, 8.997, 3.078], [2.872, 11.38, 0.898], [11.263, 5.012, 6.521], [9.75, 11.278, 4.645], [11.212, 1.512, 0.732]]}}, "structure_relaxed_by_dft": {"cubic_cell_side_angstrom": 11.42, "positions_angstrom": {"Al": [[11.155, 9.629, 0.22], [4.879, 5.624, 2.2], [0.529, 7.064, 0.62], [8.227, 1.46, 2.226], [5.051, 2.78, 6.555], [0.063, 2.839, 3.966], [4.871, 6.691, 9.705], [3.04, 5.228, 11.199], [10.197, 2.189, 6.918], [1.907, 7.773, 9.594]], "Bi": [[0.706, 8.273, 6.122], [3.765, 2.383, 3.315], [5.861, 8.99, 1.067], [8.575, 7.195, 10.202], [8.214, 7.016, 5.461], [1.938, 5.506, 3.426]], "Ge": [[0.265, 0.916, 9.152], [5.926, 1.278, 0.011], [9.823, 9.987, 8.576], [6.419, 4.448, 11.354]], "O": [[1.505, 5.142, 5.761], [9.256, 1.011, 6.073], [10.074, 9.195, 10.118], [2.22, 7.459, 4.518], [8.79, 5.056, 6.263], [2.162, 1.318, 9.389], [9.642, 10.296, 1.292], [10.796, 3.337, 5.574], [5.039, 7.274, 1.774], [8.171, 9.976, 5.408], [6.775, 0.894, 1.463], [0.846, 6.563, 8.789], [10.69, 8.084, 1.371], [10.437, 6.281, 11.181], [10.843, 4.114, 2.877], [10.807, 1.265, 3.713], [3.32, 10.278, 10.312], [10.306, 9.229, 7.094], [0.314, 1.952, 7.684], [6.061, 7.947, 10.014], [10.72, 6.646, 5.608], [0.028, 11.355, 11.021], [1.27, 5.569, 11.399], [6.208, 0.111, 10.106], [4.437, 1.882, 5.214], [6.474, 2.798, 10.738], [0.293, 9.163, 4.155], [3.403, 4.984, 1.487], [6.225, 4.599, 1.669], [5.907, 8.66, 5.809], [7.83, 5.188, 10.716], [3.23, 6.815, 10.248], [5.059, 6.885, 7.937], [2.574, 8.726, 8.255], [8.726, 5.947, 3.486], [11.279, 2.31, 10.39], [4.203, 5.347, 3.889], [7.97, 10.138, 8.545], [6.712, 9.216, 3.186], [10.005, 0.328, 8.746], [0.952, 10.713, 8.598], [9.687, 5.846, 8.771], [4.327, 4.431, 6.564], [1.786, 3.078, 3.795], [7.664, 7.524, 7.724], [8.266, 3.041, 3.043], [8.019, 7.95, 1.04], [5.993, 0.031, 7.229], [2.849, 0.555, 2.768], [0.971, 8.396, 10.927], [3.901, 9.951, 1.464], [6.789, 3.003, 6.833], [5.004, 5.209, 10.619], [6.378, 5.825, 5.468], [4.345, 2.298, 8.144], [8.308, 0.292, 3.532], [1.052, 10.044, 1.616], [9.39, 1.697, 0.888], [2.864, 3.774, 10.196], [9.205, 3.108, 8.034], [4.252, 1.313, 0.477], [1.633, 7.372, 2.022]], "Te": [[7.822, 4.323, 7.729], [4.553, 6.082, 5.739], [9.054, 4.57, 2.297], [2.872, 10.617, 8.563], [9.179, 8.766, 2.267], [2.645, 2.976, 8.549], [6.428, 10.219, 4.775], [11.247, 5.257, 9.779], [6.124, 8.56, 7.978], [7.223, 0.517, 8.483], [1.904, 8.975, 3.081], [2.844, 11.376, 0.917], [11.247, 5.032, 6.519], [9.758, 11.306, 4.665], [11.218, 1.502, 0.669]]}}, "notes_on_the_results": {"why_null": "Values of youngs_modulus_gpa, bulk_modulus_gpa and shear_modulus_gpa that aren't known to be sound are left out."}, "run_times": ["r²SCAN response to a field in our DFT code, 8 runs (97 to 102 atoms): 30 to 36 s each on one H100.", "r²SCAN+rVV10 relaxation in our DFT code, 4 runs (97 to 102 atoms): 63 to 235 s each on 8 vCPUs (AMD EPYC, Intel Xeon).", "r²SCAN+rVV10 force constants in our DFT code, along moves proposed by the learned potential PET-MAD-S 1.6, 4 runs (97 to 102 atoms): 230 to 443 s each on 8 vCPUs (AMD EPYC, Intel Xeon)."]}